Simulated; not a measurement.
{"formula": "RhPd3Pt4", "space_group": "Immm", "property": "relaxed structure and formation energy", "method": {"name": "r²SCAN", "program": "dft", "known_error": "On alloys and other crystals with few anions or none in our tests, it missed measured formation enthalpies by 0.05 eV per atom and volumes by 1.5% on average. Its competing phases and elements may have used any of our builds. Put on one zero, their energies agreed within 0.13 meV per atom in nine of ten, but about one magnetic run in fifty ended in another state."}, "notes": ["A learned potential took the relaxation's first steps, and DFT finished it. No distortion of lower symmetry was looked for, except any that an order of spins or orbitals brings, so the crystal may be unstable against one.", "The values with spin–orbit coupling rest on a further run, with no atom moved. All the others leave it out.", "The hull is built from a list of measured and predicted phases of these elements, in the same method. Most of those were relaxed by a learned potential and then loosely by DFT, which in a few left the potential's cell as it was.", "In our tests the cohesive energies of 22 transition metals missed by 0.4 eV per atom on average, and a compound carries its elements' errors in proportion.", "The states at the Fermi level are averaged over about 0.1 eV.", "A label such as Pd1 counts that element's sites, in the structure's order.", "The formation energy is relative to fcc Rh, fcc Pd (ferromagnetic in r²SCAN, unlike the real metal; the moments lower that metal by about 10 meV per Pd atom) and fcc Pt.", "Our list of phases has no other structure of this formula, so none was compared."], "structure": {"cell": {"a": 2.727, "b": 4.7, "c": 18.889}, "sites": [["Rh", "2a", 0, 0, 0], ["Pd", "2c", 0.5, 0.5, 0], ["Pd", "4i", 0, 0, 0.2481], ["Pt", "4j", 0.5, 0, 0.1222], ["Pt", "4j", 0.5, 0, 0.374]], "relaxed_in": "r²SCAN", "before_relaxation": {"source": "a calculated one from the Alexandria database", "space_group": "Immm", "cell": {"a": 2.756, "b": 4.739, "c": 19.016}, "sites": [["Rh", "2a", 0, 0, 0], ["Pd", "2c", 0.5, 0.5, 0], ["Pd", "4i", 0, 0, 0.2481], ["Pt", "4j", 0.5, 0, 0.1224], ["Pt", "4j", 0.5, 0, 0.3739]]}}, "values": {"formation_energy_eV_per_atom": 0.027, "energy_above_hull_meV_per_atom": 64, "cohesive_energy_eV_per_atom": 5.03, "band_gap_eV": 0.0, "states_at_fermi_level_per_eV_per_atom": 1.18, "unenhanced_sommerfeld_coefficient_mJ_per_K2_per_mol_of_atoms": 2.79, "density_g_per_cm3": 16.5, "volume_Å3_per_atom": 15.13, "magnetic_order": "none", "formation_energy_with_spin_orbit_eV_per_atom": 0.03, "band_gap_with_spin_orbit_eV": 0.0, "states_at_fermi_level_with_spin_orbit_per_eV_per_atom": 1.16, "dimensions_of_bonding": 3, "is_polar": false, "nearest_neighbours_Å": {"Rh–Pt": 2.68, "Pd–Pd": 2.72, "Pt–Pt": 2.72, "Rh–Pd": 2.72}, "neighbours": {"Rh": "4 Pt at 2.68 Å, 4 Pd at 2.72 Å and 2 Rh at 2.73 Å", "Pd1": "4 Rh at 2.72 Å, 2 Pd at 2.73 Å and 4 Pt at 2.74 Å", "Pd2": "6 Pd (4 at 2.72 and 2 at 2.73 Å) and 4 Pt at 2.74 Å", "Pt1": "2 Rh at 2.68 Å, 6 Pt (4 at 2.72 and 2 at 2.73 Å) and 2 Pd at 2.74 Å", "Pt2": "6 Pt (4 at 2.72 and 2 at 2.73 Å) and 4 Pd at 2.74 Å"}, "lowest_mixture_of_other_formulas": [{"formula": "PdPt", "space_group": "R-3m", "share_of_atoms": 0.75, "formation_energy_eV_per_atom": -0.04, "structure_is_from": "the Materials Project"}, {"formula": "RhPt", "space_group": "I4_1/amd", "share_of_atoms": 0.25, "formation_energy_eV_per_atom": -0.029, "structure_is_from": "Alexandria"}], "energy_above_that_mixture_meV_per_atom": 64}, "notes_on_the_results": {"notes": ["No lower state came from starting with parallel or opposed spins."]}, "run_times": {"relaxation_and_ground_state": ["The learned potential PET-MAD, first guess at the structure, which DFT may not use (8 atoms): 10 s on 4 vCPUs (AMD EPYC).", "r²SCAN single point, 18 runs (8 atoms): from 15 s (80 k-points, spin-polarised) to 76 s (400 k-points, spin-polarised, light settings) on 4 vCPUs (Intel Xeon), summing to 11 min.", "r²SCAN single point, 4 runs (16 atoms, spin-polarised, light settings): from 13 s (196 k-points) to 52 s (192 k-points) on 16 vCPUs, summing to 2.4 min.", "r²SCAN relaxation, 2 runs (8 atoms): 19 s (400 k-points, 5 steps) and 19 s (784 k-points, 4 steps) on 16 vCPUs (Intel Xeon).", "r²SCAN single point with band energies (8 atoms, 392 k-points, bands at 297 k-points): 16 s on 16 vCPUs (Intel Xeon).", "r²SCAN single point with density of states (8 atoms, 288 k-points, 2,304-point k-mesh for the density of states): 17 s on 16 vCPUs (Intel Xeon).", "r²SCAN+SOC single point with density of states (8 atoms, 288 k-points, 2,304-point k-mesh for the density of states): 57 s on 16 vCPUs (Intel Xeon).", "Together these used 1.9 vCPU-hours."]}}